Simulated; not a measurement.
{"formula": "ScMgAuGa", "space_group": "F-43m", "property": "orbital make-up of the electronic states", "method": {"name": "r²SCAN, with Löwdin's projections of the states", "program": "our DFT code", "known_error": "In our tests on 61 crystals, our DFT code and VASP agreed within 0.05 eV on a centre and 1 point on a share nine times in ten, but another choice of orbitals often changes a share by 10 to 60% of itself, and typically moves a centre by 0.1 eV, or by 0.3 for an early metal's d and 0.7 for a metal's p."}, "notes": ["Our DFT code projects the states on free atoms' orbitals, made orthogonal by Löwdin's method, and our own script averages over energy, so counts and shares are approximate.", "A shell's centre is the mean energy of the middle 80% of its filled states, over all its element's atoms, and its marks are the means around their 10% and 90% points. Its count includes its share of the bonds, so a formally empty shell has one too.", "Energies are from the Fermi level, and states are counted down to −12 eV, or −17 for Sc 3d, Ga 4s and Ga 4p. A shell may have gaps between its marks, so its centre is a mean and needn't be a level. Weight in a distant band can pull a mark far out, and the centre too.", "Densities of states are of both spins, and are converged to about 5%, except beside narrow peaks and in dips. Those at the Fermi level are averaged over about 0.1 eV, so beside a steep edge they take in its tail.", "The rest of the states lies in shells that aren't named, such as most elements' outer s, or in no orbital, as between the atoms. Most metals' empty p shells aren't projected on, so their neighbours' counts and shares take in part of that weight.", "The d shell of Sc is wide enough to take in part of the neighbours' states, so its weight in the filled states and at the Fermi level can be too high.", "These states are calculated without spin–orbit coupling, which would split Au 5d."], "structure": {"cell": {"a": 6.632}, "sites": [["Sc", "4a", 0, 0, 0], ["Mg", "4b", 0.5, 0.5, 0.5], ["Au", "4c", 0.25, 0.25, 0.25], ["Ga", "4d", 0.75, 0.75, 0.75]], "relaxed_in": "r²SCAN", "starting_structure": "a calculated one from the Open Quantum Materials Database"}, "values": {"filled_shells": {"Sc 3d": {"electrons_per_atom": 2.1, "centre_eV": -2.34, "lower_mark_eV": -5.9, "upper_mark_eV": -0.4}, "Au 5d": {"electrons_per_atom": 9.6, "centre_eV": -5.27, "lower_mark_eV": -5.8, "upper_mark_eV": -4.3}, "Ga 4s": {"electrons_per_atom": 1.5, "centre_eV": -6.63, "lower_mark_eV": -8.5, "upper_mark_eV": -2.9}, "Ga 4p": {"electrons_per_atom": 3.0, "centre_eV": -2.78, "lower_mark_eV": -6.0, "upper_mark_eV": -0.7}}, "states_at_the_fermi_level_per_eV_per_atom": 0.29, "mean_states_per_eV_per_atom_in_ranges_from_the_fermi_level": {"−1.5 to 0 eV": 0.4, "−0.3 to 0 eV": 0.27, "0 to 0.3 eV": 0.42, "0 to 1.5 eV": 0.61}, "shares_at_the_fermi_level_percent": {"Sc 3d": 41, "Ga 4p": 28, "Au 5d": 6, "Ga 4s": 3, "the rest": 22}, "states_at_the_fermi_level_per_eV_per_atom_of_its_element": {"Sc 3d": 0.48, "Au 5d": 0.075, "Ga 4s": 0.032, "Ga 4p": 0.33}}, "ground_state": {"method": "r²SCAN", "program": "our DFT code", "energy_above_hull_meV_per_atom": 28, "magnetic_order": "none"}, "notes_on_the_results": {"notes": ["Within 1.5 eV of the Fermi level the density of states, per eV and atom and averaged over about 0.1 eV, is highest (2.21) at +1.45 eV. Within 1.5 eV of the Fermi level it is lowest (0.19) at +0.50 eV."]}, "run_times": {"this_property": ["Our DFT code, r²SCAN single point with density of states (4 atoms, 9×9×9 k-mesh, 17×17×17 k-mesh for the density of states): 15 s on 4 vCPUs (AMD EPYC)."]}}